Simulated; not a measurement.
{"formula": "Rb2Cu3RhF12", "space_group": "R-3m", "property": "band gap", "method": {"name": "HSE06, without phonons or spin–orbit coupling", "program": "dft", "known_error": "In our tests on 44 magnetic insulators of 3d metals, HSE06 missed the measured gap, mostly an edge of absorption, by 0.7 eV on average, and was usually too wide."}, "notes": ["Coordinates of k are in the reciprocal axes of the conventional cell.", "The remaining notes are on the crystal's structure and ground state.", "Without a U, r²SCAN can turn an insulating oxide or halide with moments into a metal.", "r²SCAN can give a metal moments that are too large, or that the real one lacks, and can choose the wrong order."], "caution": "The crystal's structure or ground state is in some doubt; see the notes after the results.", "structure": {"cell": {"a": 7.016, "c": 19.173}, "sites": [["Rb", "6c", 0, 0, 0.3867], ["Cu", "9d", 0.5, 0, 0.5], ["Rh", "3a", 0, 0, 0], ["F", "18h", 0.1318, 0.8682, 0.1877], ["F", "18h", 0.1343, 0.8657, 0.9452]], "relaxed_in": "r²SCAN", "starting_structure": "a calculated one from the Alexandria database"}, "values": {"band_gap_eV": 1.36, "gap_type": "direct", "valence_top_at": "zone-boundary point k = (0, 0, 1.5)", "conduction_bottom_at": "zone-boundary point k = (0, 0, 1.5)", "least_direct_gap_eV": 1.36}, "ground_state": {"method": "r²SCAN", "program": "dft", "energy_above_hull_meV_per_atom": 11, "band_gap_eV": 0.0, "magnetic_order": "ferrimagnetic", "kind_of_order_is_decided_in_this_method": false}, "notes_on_the_results": {"notes": ["Both edges belong to the minority spin.", "The structure was relaxed as a metal's, since r²SCAN leaves it no gap.", "The remaining notes are on the crystal's structure and ground state.", "The magnetic order is undecided, since the lowest states are too close to rank with confidence.", "In its magnetic order, a distortion strains the crystal by up to 0.6% and shifts atoms by up to 0.06 Å, which is averaged out in the structure that is given.", "The ground state's Fermi level lies about 0.2 eV below a gap of about 0.6 eV, with 1 hole between them for every 18 atoms.", "The ground state leaves out spin–orbit coupling, which is strong on Rh, and can change or remove the moments, and with them the order and any gap."]}, "run_times": {"this_property": ["HSE06 single point with band energies (18 atoms, 60 k-points, bands at 8 k-points, spin-polarised): 6.6 min on 16 vCPUs (Intel Xeon)."]}}